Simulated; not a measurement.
{"formula": "Sr6Sn2N", "space_group": "Fm-3m", "property": "band gap and magnetic moments under pressure", "method": {"name": "r²SCAN, from cells of slightly less and more volume with the shape and atoms relaxed, at 0 K", "program": "dft", "known_error": "In our tests of r²SCAN on nine mostly stiff crystals without moments, the gap's dE/d ln V was on average 1.0 eV from the measured one and its dE/dP 7 meV per GPa, though a soft crystal's error per GPa can be many times that, and those tests say nothing of a magnet's slopes."}, "notes": ["The remaining notes are on the crystal's structure and ground state.", "r²SCAN can choose the wrong magnetic order, or give one to a crystal that really has none."], "caution": "Some of these results are doubtful; see the notes after them.", "structure": {"cell": {"a": 10.568}, "sites": [["Sr", "24e", 0.2391, 0, 0], ["Sn", "8c", 0.25, 0.25, 0.25], ["N", "4a", 0, 0, 0]], "relaxed_in": "r²SCAN", "starting_structure": "a calculated one from the Alexandria database"}, "values": {"gap_slope_with_pressure_meV_per_GPa": 30.2, "gap_slope_with_log_volume_eV": -0.94, "least_direct_gap_slope_with_log_volume_eV": -0.94, "log_moment_slope_with_log_volume": 0.16, "hydrostatic_bulk_modulus_GPa": 31.1}, "ground_state": {"method": "r²SCAN", "program": "dft", "energy_above_hull_meV_per_atom": 0, "band_gap_eV": 0.07, "band_gap_with_spin_orbit_eV": 0.0, "magnetic_order": "ferromagnetic", "kind_of_order_is_decided_in_this_method": false}, "notes_on_the_results": {"notes": ["With 1% less and more volume (steps of 0.01 in ln V), and the shape and atoms relaxed, in the same magnetic order, the pressure changes by +0.32 and −0.30 GPa, which is a bulk modulus of 31.1 GPa.", "The r²SCAN gap changes by +9 meV when squeezed and by −9 meV when stretched, so dE/d ln V is −0.94 eV and dE/dP is 30.2 meV per GPa.", "The gap stays direct, so the least direct gap has nearly the same slope.", "The integral of the spin density's size, which is 0.12 μB per atom, changes by −0.16% when squeezed and by +0.16% when stretched, so d ln m/d ln V is 0.16. The net moment doesn't change.", "A slope of under 1 eV in the volume is within the method's error, so even its sign is unsure.", "Spin–orbit coupling closes the gap in r²SCAN, so these values, which leave it out, may be far off.", "The remaining notes are on the crystal's structure and ground state.", "In r²SCAN, a gap as narrow as this crystal's is often half the real one, or less."]}, "run_times": {"this_property": ["r²SCAN relaxation in a fixed cell, 3 runs (9 atoms, 7×7×7 k-mesh, spin-polarised): from 10 s (2 steps) to 16 s (3 steps) on 16 vCPUs (AMD EPYC), summing to 41 s.", "r²SCAN single point with band energies, 3 runs (9 atoms, 7×7×7 k-mesh, bands at 47 k-points, spin-polarised): 12 to 15 s each on 16 vCPUs (AMD EPYC), summing to 39 s.", "Together these used 21 vCPU-minutes."]}}